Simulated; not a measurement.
{"formula": "CaTiO3", "space_group": "R-3", "property": "relaxed structure and formation energy", "method": {"name": "r²SCAN", "program": "dft", "known_error": "On oxides and halides in our tests, it missed measured formation enthalpies by 0.07 eV per atom and volumes by 1% on average. Its competing phases and elements may have used any of our builds. Put on one zero, their energies agreed within 0.13 meV per atom in nine of ten, but about one magnetic run in fifty ended in another state."}, "notes": ["A learned potential took the relaxation's first steps, and DFT finished it. No distortion of lower symmetry was looked for, except any that an order of spins or orbitals brings, so the crystal may be unstable against one.", "The hull is built from a list of measured and predicted phases of these elements, in the same method. Most of those were relaxed by a learned potential and then loosely by DFT, which in a few left the potential's cell as it was.", "In our tests the cohesive energies of 22 transition metals missed by 0.4 eV per atom on average, and a compound carries its elements' errors in proportion.", "The formation energy is relative to fcc Ca, ω-Ti (lower in r²SCAN than its usual form) and O₂ molecules.", "In a wide-gap oxide of Ti, V, Nb, Ta, Mo or W, the gap in r²SCAN is typically 0 to 15% below the measured edge of absorption, by our tests."], "structure": {"cell": {"a": 5.285, "c": 15.009}, "sites": [["Ca", "6c", 0, 0, 0.1369], ["Ti", "6c", 0, 0, 0.3504], ["O", "18f", 0.0099, 0.3986, 0.9252]], "relaxed_in": "r²SCAN", "before_relaxation": {"source": "a calculated one from the Materials Project", "space_group": "R-3", "cell": {"a": 5.341, "c": 15.174}, "sites": [["Ca", "6c", 0, 0, 0.1367], ["Ti", "6c", 0, 0, 0.3508], ["O", "18f", 0.0097, 0.3984, 0.9251]]}}, "values": {"formation_energy_eV_per_atom": -3.399, "energy_above_hull_meV_per_atom": 49, "cohesive_energy_eV_per_atom": 6.46, "band_gap_eV": 4.15, "gap_is_direct": true, "least_direct_gap_eV": 4.15, "density_g_per_cm3": 3.73, "volume_Å3_per_atom": 12.1, "magnetic_order": "none", "dimensions_of_bonding": 3, "is_polar": false, "nearest_neighbours_Å": {"Ti–O": 1.88, "Ca–O": 2.28}, "neighbours": {"Ca": "6 O (3 at 2.28 and 3 at 2.42 Å) [CaO₆ octahedron, angles 69 to 104°]", "Ti": "6 O (3 at 1.88 and 3 at 2.10 Å) [TiO₆ octahedron, uneven bonds, angles 78 to 100°]", "O": "2 Ti at 1.88 and 2.10 Å and 2 Ca at 2.28 and 2.42 Å"}, "shortest_distances_of_other_pairs_Å": {"Ti–Ti": 3.09, "Ca–Ca": 3.18, "Ca–Ti": 3.2}, "lowest_mixture_of_other_formulas": [{"formula": "Ca4Ti3O10", "space_group": "Pbca", "share_of_atoms": 0.567, "formation_energy_eV_per_atom": -3.415, "structure_is_from": "the Materials Project"}, {"formula": "Ca2Ti3O8", "space_group": "C2/m", "share_of_atoms": 0.433, "formation_energy_eV_per_atom": -3.415, "structure_is_from": "the Materials Project"}], "energy_above_that_mixture_meV_per_atom": 16}, "measured": ["Measured on CaTiO3 (perovskite): band gap 3.5 eV (approximate value).", "Measured on CaTiO3 (perovskite, Pnma): band gap 3.5 eV (approximate).", "Measured on CaTiO3 (orthorhombic perovskite, Pnma): band gap 3.5 eV.", "Measured on CaTiO3 (Pnma): density 4.02 g/cm³ (298 K).", "Measured on CaTiO3 (orthorhombic, Pnma): density 4.1 g/cm³.", "Measured on CaTiO3 (perovskite, orthorhombic, Pnma): density 4.01 g/cm³.", "Measured on CaTiO3 (Pnma): formation enthalpy -1660.6 kJ/mol (298 K).", "Measured on CaTiO3 (Pnma): formation enthalpy -1661 kJ/mol (298 K, Kubaschewski's thermochemical tables).", "Measured on CaTiO3 (orthorhombic perovskite, Pnma): smallest direct gap 3.5 eV (Gamma-Gamma, approximate).", "Measured on CaTiO3 (Pnma): volume 11.17 Å³/atom (298 K, diffraction).", "Measured on CaTiO3 (Pnma): volume 11.18 Å³/atom (diffraction)."], "notes_on_the_results": {"notes": ["Through its 6 O, Ca shares a face with 1 Ti, edges with 3 Ca, and corners with 9 Ti. Through its 6 O, Ti shares a face with 1 Ca, edges with 3 Ti, and corners with 9 Ca.", "The crystal lies 49 meV per atom above another structure of this formula, a measured one (COD 1567488) in space group Pnma. That structure has a formation energy of −3.447 eV per atom and 11.1 Å³ per atom, and is listed with 20 atoms in its primitive cell. On its own mesh of k-points, that structure's gap is 2.8 eV in r²SCAN.", "No moments survive from a start with parallel spins.", "The band gap is direct, at the zone-boundary point k = (0, 0.5, 1). The valence bands are as high at a point near k = (0.01, 0.41, 0.82), to within 0.01 eV. Here k is in the reciprocal axes of the conventional cell."]}, "run_times": {"relaxation_and_ground_state": ["The learned potential PET-MAD, first guess at the structure, which DFT may not use (10 atoms): 19 s on 4 vCPUs (AMD EPYC).", "r²SCAN single point, 2 runs (10 atoms): 7 s (98 k-points, spin-polarised) and 8 s (7×7×7 k-mesh) on 4 vCPUs (AMD EPYC).", "r²SCAN relaxation (10 atoms, 98 k-points, 6 steps): 11 s on 4 vCPUs (AMD EPYC).", "r²SCAN single point with band energies, 2 runs (10 atoms, 98 k-points): 7 s (bands at 22 k-points) and 9 s (bands at 91 k-points) on 4 vCPUs (AMD EPYC).", "Together these used 4.1 vCPU-minutes."]}}